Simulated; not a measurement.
{"formula": "KDy(SO4)2·H2O", "space_group": "P2_1/c", "property": "electric field gradients and quadrupole couplings", "method": {"name": "r²SCAN", "program": "our DFT code", "known_error": "In our tests on 74 crystals, 83 quadrupole couplings of various elements lay typically 10% from the measured ones, and within 25% four times in five, though small ones can be far off."}, "notes": ["The gradients are for atoms at rest. Vzz is the tensor's principal value of largest size. A coupling is the size of eQVzz/h, for the isotope's tabulated quadrupole moment Q (Stone, IAEA, INDC(NDS)-0833, 2021). A site's number counts its element's sites in the structure's order.", "Our tests had no ²H. Where water or a CH₃, NH₃ or NH₄ group turns, a measured coupling is an average, and can be far smaller.", "Any hyperfine field from the 4f moments of Dy is left out.", "The remaining notes are on the crystal's structure and ground state.", "Dy is calculated as trivalent, with its 4f electrons held in the core, so their moment and levels are left out. Its PAW file is pslibrary's, regenerated with an added f projector that was set by agreement with VASP.", "The gap in r²SCAN is usually too narrow, but the 4f levels that are left out, above all Pr's and Tb's, can really lie inside a wide gap, and make the real one narrower still."], "caution": "Some of these results are doubtful; see the notes after them.", "values": {"sites": {"K": {"Vzz_1e21_V_per_m2": -0.98, "asymmetry": 0.85, "Vzz_axis": "at 18° to its shortest bond (to O)", "isotope": "39K", "quadrupole_coupling_size_MHz": 1.42, "highest_NQR_line_MHz": 0.792}, "Dy": {"Vzz_1e21_V_per_m2": null}, "H1": {"Vzz_1e21_V_per_m2": 3.73, "asymmetry": 0.13, "isotope": "2H", "quadrupole_coupling_size_MHz": 0.258, "highest_NQR_line_MHz": 0.201}, "H2": {"Vzz_1e21_V_per_m2": 3.84, "asymmetry": 0.1, "isotope": "2H", "quadrupole_coupling_size_MHz": 0.266, "highest_NQR_line_MHz": 0.206}, "S1": {"Vzz_1e21_V_per_m2": -0.65, "asymmetry": 0.37, "isotope": "33S", "quadrupole_coupling_size_MHz": 1.08, "highest_NQR_line_MHz": 0.553}, "S2": {"Vzz_1e21_V_per_m2": -2.03, "asymmetry": 0.4, "isotope": "33S", "quadrupole_coupling_size_MHz": 3.4, "highest_NQR_line_MHz": 1.75}, "O1": {"Vzz_1e21_V_per_m2": 12.8, "asymmetry": 0.09, "isotope": "17O", "quadrupole_coupling_size_MHz": 7.95, "highest_NQR_line_MHz": 2.38}, "O2": {"Vzz_1e21_V_per_m2": 13.7, "asymmetry": 0.02, "isotope": "17O", "quadrupole_coupling_size_MHz": 8.48, "highest_NQR_line_MHz": 2.54}, "O3": {"Vzz_1e21_V_per_m2": 13.7, "asymmetry": 0.05, "isotope": "17O", "quadrupole_coupling_size_MHz": 8.49, "highest_NQR_line_MHz": 2.55}, "O4": {"Vzz_1e21_V_per_m2": 12.8, "asymmetry": 0.15, "isotope": "17O", "quadrupole_coupling_size_MHz": 7.92, "highest_NQR_line_MHz": 2.37}, "O5": {"Vzz_1e21_V_per_m2": -14.1, "asymmetry": 0.75, "isotope": "17O", "quadrupole_coupling_size_MHz": 8.7, "highest_NQR_line_MHz": 2.4}, "O6": {"Vzz_1e21_V_per_m2": 13.8, "asymmetry": 0.14, "isotope": "17O", "quadrupole_coupling_size_MHz": 8.57, "highest_NQR_line_MHz": 2.56}, "O7": {"Vzz_1e21_V_per_m2": 13.7, "asymmetry": 0.05, "isotope": "17O", "quadrupole_coupling_size_MHz": 8.47, "highest_NQR_line_MHz": 2.54}, "O8": {"Vzz_1e21_V_per_m2": 12.9, "asymmetry": 0.09, "isotope": "17O", "quadrupole_coupling_size_MHz": 8.01, "highest_NQR_line_MHz": 2.4}, "O9": {"Vzz_1e21_V_per_m2": 13.5, "asymmetry": 0.11, "isotope": "17O", "quadrupole_coupling_size_MHz": 8.36, "highest_NQR_line_MHz": 2.5}}}, "structure": {"cell": {"a": 10.093, "b": 8.211, "c": 10.28, "beta": 119.11}, "sites": [["K", "4e", 0.2073, 0.1669, 0.1848], ["Dy", "4e", 0.2543, 0.6413, 0.0403], ["H", "4e", 0.4397, 0.5563, 0.6394], ["H", "4e", 0.3207, 0.5165, 0.4785], ["S", "4e", 0.0529, 0.6347, 0.183], ["S", "4e", 0.4932, 0.2064, 0.5958], ["O", "4e", 0.0619, 0.7594, 0.0821], ["O", "4e", 0.0841, 0.7083, 0.3255], ["O", "4e", 0.1014, 0.0641, 0.3854], ["O", "4e", 0.166, 0.5091, 0.2017], ["O", "4e", 0.3358, 0.5809, 0.564], ["O", "4e", 0.3769, 0.6182, 0.902], ["O", "4e", 0.4002, 0.0918, 0.6291], ["O", "4e", 0.4022, 0.2109, 0.9544], ["O", "4e", 0.445, 0.6738, 0.2801]], "relaxed_in": "r²SCAN", "starting_structure": "a calculated one from the Materials Project"}, "ground_state": {"method": "r²SCAN", "program": "our DFT code", "energy_above_hull_meV_per_atom": 0, "magnetic_order_without_4f_moments": "none"}, "notes_on_the_results": {"notes": ["In 10²¹ V/m², Vzz comes out as +4.93 (asymmetry 0.66) at Dy. That isn't given as a value, since the 4f electrons are frozen as a round shell, which leaves out their own gradient.", "Where the asymmetry is near 1, Vzz's sign and axis say little.", "The remaining notes are on the crystal's structure and ground state.", "The crystal's relaxation moved far from the starting structure.", "Learned potentials relaxed some other structures of this formula and put them higher, and DFT didn't calculate them, so one may still be lower."]}, "run_times": {"this_property": ["Our DFT code, r²SCAN single point with electric field gradients (60 atoms, 60 k-points): 37 s on 16 vCPUs (AMD EPYC)."]}}